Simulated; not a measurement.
{"formula": "La3Au8Sn3", "space_group": "C2/m", "property": "Mössbauer parameters", "of": {"nucleus": "119Sn"}, "method": {"name": "r²SCAN", "program": "dft", "known_error": "In our tests its isomer shifts missed 27 measured ones by 0.12 mm/s on average, and its splittings were typically a quarter off, and too large for tin(II)."}, "notes": ["The parameters are for atoms at rest. Velocities are for the γ ray of 23.87 keV. The splitting has the sign of eQVzz, for the excited level's tabulated quadrupole moment Q of −132 mb (Stone, IAEA, INDC(NDS)-0833, 2021). A site's number counts its element's sites in the structure's order.", "The isomer shift is against CaSnO₃ or SnO₂, from the density at the nucleus by a straight line that is fitted to the measured shifts of 27 sites. How well it ranks similar crystals hasn't been tested.", "Spin–orbit coupling is left out, which can move the gradients at and beside Au and Sn. In our tests it moved some heavy elements' by next to nothing, and Bi's in Bi₂Se₃ by over half."], "values": {"sites": {"Sn1": {"isomer_shift_mm_per_s": 1.83, "quadrupole_splitting_mm_per_s": 0.91, "Vzz_1e21_V_per_m2": -10.9, "asymmetry": 0.15, "Vzz_axis": "at 41° to its shortest bond (to Au)"}, "Sn2": {"isomer_shift_mm_per_s": 1.77, "quadrupole_splitting_mm_per_s": -0.65, "Vzz_1e21_V_per_m2": 7.73, "asymmetry": 0.23, "Vzz_axis": "at 53° to its shortest bond (to Au)"}}, "mean_isomer_shift_mm_per_s": 1.79}, "structure": {"cell": {"a": 16.814, "b": 4.781, "c": 9.496, "beta": 122.72}, "sites": [["La", "2a", 0, 0, 0], ["La", "4i", 0.3005, 0, 0.2813], ["Au", "4i", 0.1345, 0, 0.8558], ["Au", "4i", 0.1426, 0, 0.4265], ["Au", "4i", 0.3497, 0, 0.984], ["Au", "4i", 0.4966, 0, 0.6771], ["Sn", "2c", 0, 0, 0.5], ["Sn", "4i", 0.3347, 0, 0.6904]], "relaxed_in": "r²SCAN", "starting_structure": "a calculated one from the Alexandria database"}, "ground_state": {"method": "r²SCAN", "program": "dft", "energy_above_hull_meV_per_atom": 11, "magnetic_order": "none"}, "notes_on_the_results": {"notes": ["By Löwdin's projections, Sn1's valence shell holds 1.55 s and 3.08 p electrons, of which the p orbital along the axis of Vzz holds 1.10 electrons, and the two across it 0.99 each on average; Sn2's valence shell holds 1.48 s and 3.16 p electrons, of which the p orbital along the axis of Vzz holds 0.99 electrons, and the two across it 1.08 each on average. These counts move charge from anions to cations, so they compare only between sites with like neighbours, and to about 0.03 electron. In our tests an imbalance of under 0.2 electron followed the gradient poorly. In a few test crystals an s electron was worth about +3.6 mm/s of shift, and a p electron −0.4."]}, "run_times": {"this_property": ["r²SCAN single point with electric field gradients, 2 runs (14 atoms): 23 s (288 k-points) and 39 s (675 k-points) on 16 vCPUs (AMD EPYC).", "r²SCAN single point (14 atoms, 288 k-points): 39 s on 16 vCPUs (AMD EPYC).", "Together these used 27 vCPU-minutes."]}}